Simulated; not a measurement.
{"material": "amorphous Zn₀.₉Sc₀.₁O₁.₀₅ on 4H-SiC", "family": "amorphous insulators on GaN and silicon carbide", "design": {"channel": "4H-SiC", "host": "Zn", "guest": "Sc", "share": 0.1, "nitrogen": 0}, "what": "one periodic stack of amorphous Zn₀.₉Sc₀.₁O₁.₀₅ and 4H-SiC(0001), with two interfaces", "formula": "Sc6Zn56C120H24O77Si120", "method": "Quenched from the melt with the learned potential PET-MAD, and partly relaxed in r²SCAN with the channel's inner planes held. The barriers use this stack's line-up, HSE06 edges for the channel, and dielectric-dependent PBE0 edges for the vibrating glass. The channel is two mirrored halves, whose backs are capped with hydrogen and face each other across a gap.", "check_against_measurements": {"summary": "Barriers for holes were compared with 18 photoemission values from three groups, mostly of simple oxides on GaN. A change of insulator within one group's values was 0.63 eV off, against 1.03 eV for predicting no change, but among the metal oxides alone it was hardly better than predicting no change. Barriers for electrons failed the same check (1.6 eV off, no better than no change), and oxynitrides, the interface's own dipole and the other properties are unchecked.", "properties": {"barrier for holes": {"bar": "missed, with an error in a change of 0.63 eV, where 0.5 was allowed and predicting no change gives 1.03", "least_change_taken_as_resolved": "0.65 eV"}}, "failed": {"barrier for electrons": "an error in a change of 1.63 eV, against a bar of 0.50 and 1.60 for predicting no change"}}, "known_limit": "Against 12 measured cases on GaN and SiC, ten of this method's conduction edges were within about 0.8 eV, as often high as low. MgO's was about 3 eV too low, and that of an oxide of Al and Ti 1.5 eV too high. So a change in the barrier for electrons between insulators was no better than predicting none.", "caveats": ["By our own rule, a cell is partly crystallised if its cations' strongest Bragg peak is over half a perfect crystal's. Glassy ones have 0.15 to 0.4 of it, and some lie between.", "The hybrid's gaps of these glasses can miss those of real films by about 2 eV either way. Silica's is 9.9 eV against a measured 8.9 (Afanas'ev and Stesmans, 2000), and MgO's barriers on GaN are 2.3 eV for holes and 0.1 for electrons, against a measured 1.2 and 2.8 (Supardan and colleagues, 2019)."], "quench_ps": 13.8, "partly_crystallised": false, "strongest_bragg_peak_of_the_cations": 0.31, "barriers_ev": {"electrons": -1.538, "holes": 1.555}, "r2scan_gap_at_one_k_point_ev": 1.62, "largest_force_left_ev_angstrom": 0.077, "structure_from_learned_potential": {"lattice_angstrom": [[9.228, 5.328, 0.0], [-9.228, 5.328, 0.0], [0.0, 0.0, 47.324]], "sites_fractional": [["Si", 0.9994, 0.5004, 0.5789], ["Si", 0.1654, 0.8354, 0.5797], ["Si", 0.9987, 0.0003, 0.5795], ["Si", 0.1648, 0.3334, 0.5796], ["Si", 0.33, 0.6677, 0.5797], ["Si", 0.3309, 0.1685, 0.5784], ["Si", 0.4999, 0.5027, 0.5802], ["Si", 0.6629, 0.835, 0.5791], ["Si", 0.4986, 0.0022, 0.5795], ["Si", 0.6674, 0.3363, 0.5788], ["Si", 0.8316, 0.6696, 0.5788], ["Si", 0.8318, 0.1668, 0.5795], ["C", 0.165, 0.6686, 0.5661], ["C", 0.3318, 0.0006, 0.566], ["C", 0.164, 0.167, 0.5658], ["C", 0.3323, 0.5013, 0.5666], ["C", 0.4969, 0.8348, 0.5662], ["C", 0.4999, 0.3357, 0.5661], ["C", 0.6652, 0.6689, 0.5658], ["C", 0.8322, 0.0006, 0.5662], ["C", 0.6657, 0.1679, 0.5661], ["C", 0.8332, 0.5025, 0.5659], ["C", 0.9999, 0.835, 0.566], ["C", 0.9982, 0.3335, 0.5659], ["Si", 0.1664, 0.6671, 0.5261], ["Si", 0.3329, 0.9997, 0.526], ["Si", 0.1659, 0.1666, 0.526], ["Si", 0.3332, 0.5002, 0.5264], ["Si", 0.4993, 0.8335, 0.5261], ["Si", 0.5, 0.334, 0.5261], ["Si", 0.6663, 0.667, 0.5261], ["Si", 0.8333, 0.0001, 0.5261], ["Si", 0.6664, 0.1667, 0.5261], ["Si", 0.8333, 0.5004, 0.5259], ["Si", 0.0001, 0.8337, 0.526], ["Si", 0.9996, 0.3332, 0.5261], ["C", 0.1667, 0.5, 0.5127], ["C", 0.3333, 0.8333, 0.5127], ["C", 0.1667, 1.0, 0.5127], ["C", 0.3333, 0.3333, 0.5127], ["C", 0.5, 0.6667, 0.5127], ["C", 0.5, 0.1667, 0.5127], ["C", 0.6667, 0.5, 0.5127], ["C", 0.8333, 0.8333, 0.5127], ["C", 0.6667, 1.0, 0.5127], ["C", 0.8333, 0.3333, 0.5127], ["C", 0.0, 0.6667, 0.5127], ["C", 0.0, 0.1667, 0.5127], ["Si", 0.1667, 0.5, 0.4727], ["Si", 0.3333, 0.8333, 0.4727], ["Si", 0.1667, 1.0, 0.4727], ["Si", 0.3333, 0.3333, 0.4727], ["Si", 0.5, 0.6667, 0.4727], ["Si", 0.5, 0.1667, 0.4727], ["Si", 0.6667, 0.5, 0.4727], ["Si", 0.8333, 0.8333, 0.4727], ["Si", 0.6667, 1.0, 0.4727], ["Si", 0.8333, 0.3333, 0.4727], ["Si", 0.0, 0.6667, 0.4727], ["Si", 0.0, 0.1667, 0.4727], ["C", 0.1667, 0.6667, 0.4593], ["C", 0.3333, 0.0, 0.4593], ["C", 0.1667, 0.1667, 0.4593], ["C", 0.3333, 0.5, 0.4593], ["C", 0.5, 0.8333, 0.4593], ["C", 0.5, 0.3333, 0.4593], ["C", 0.6667, 0.6667, 0.4593], ["C", 0.8333, 0.0, 0.4593], ["C", 0.6667, 0.1667, 0.4593], ["C", 0.8333, 0.5, 0.4593], ["C", 0.0, 0.8333, 0.4593], ["C", 0.0, 0.3333, 0.4593], ["Si", 0.1667, 0.6667, 0.4195], ["Si", 0.3333, 0.0, 0.4195], ["Si", 0.1667, 0.1667, 0.4195], ["Si", 0.3333, 0.5, 0.4195], ["Si", 0.5, 0.8333, 0.4195], ["Si", 0.5, 0.3333, 0.4195], ["Si", 0.6667, 0.6667, 0.4195], ["Si", 0.8333, 0.0, 0.4195], ["Si", 0.6667, 0.1667, 0.4195], ["Si", 0.8333, 0.5, 0.4195], ["Si", 0.0, 0.8333, 0.4195], ["Si", 0.0, 0.3333, 0.4195], ["C", 1.0, 0.5, 0.4063], ["C", 0.1667, 0.8333, 0.4063], ["C", 0.0, 0.0, 0.4063], ["C", 0.1667, 0.3333, 0.4063], ["C", 0.3333, 0.6667, 0.4063], ["C", 0.3333, 0.1667, 0.4063], ["C", 0.5, 0.5, 0.4063], ["C", 0.6667, 0.8333, 0.4063], ["C", 0.5, 1.0, 0.4063], ["C", 0.6667, 0.3333, 0.4063], ["C", 0.8333, 0.6667, 0.4063], ["C", 0.8333, 0.1667, 0.4063], ["Si", 1.0, 0.5, 0.3663], ["Si", 0.1667, 0.8333, 0.3663], ["Si", 0.0, 0.0, 0.3663], ["Si", 0.1667, 0.3333, 0.3663], ["Si", 0.3333, 0.6667, 0.3663], ["Si", 0.3333, 0.1667, 0.3663], ["Si", 0.5, 0.5, 0.3663], ["Si", 0.6667, 0.8333, 0.3663], ["Si", 0.5, 1.0, 0.3663], ["Si", 0.6667, 0.3333, 0.3663], ["Si", 0.8333, 0.6667, 0.3663], ["Si", 0.8333, 0.1667, 0.3663], ["C", 0.1667, 0.6667, 0.3529], ["C", 0.3333, 0.0, 0.3529], ["C", 0.1667, 0.1667, 0.3529], ["C", 0.3333, 0.5, 0.3529], ["C", 0.5, 0.8333, 0.3529], ["C", 0.5, 0.3333, 0.3529], ["C", 0.6667, 0.6667, 0.3529], ["C", 0.8333, 0.0, 0.3529], ["C", 0.6667, 0.1667, 0.3529], ["C", 0.8333, 0.5, 0.3529], ["C", 0.0, 0.8333, 0.3529], ["C", 0.0, 0.3333, 0.3529], ["H", 0.1667, 0.6667, 0.3303], ["H", 0.3333, 0.0, 0.3303], ["H", 0.1667, 0.1667, 0.3303], ["H", 0.3333, 0.5, 0.3303], ["H", 0.5, 0.8333, 0.3303], ["H", 0.5, 0.3333, 0.3303], ["H", 0.6667, 0.6667, 0.3303], ["H", 0.8333, 0.0, 0.3303], ["H", 0.6667, 0.1667, 0.3303], ["H", 0.8333, 0.5, 0.3303], ["H", 0.0, 0.8333, 0.3303], ["H", 0.0, 0.3333, 0.3303], ["Si", 0.0031, 0.5051, 0.999], ["Si", 0.1704, 0.8349, 0.9986], ["Si", 0.003, 0.0049, 0.9995], ["Si", 0.1743, 0.3371, 0.9987], ["Si", 0.3364, 0.6675, 0.9995], ["Si", 0.3347, 0.1702, 0.9988], ["Si", 0.5024, 0.5027, 0.9997], ["Si", 0.6692, 0.8382, 0.0001], ["Si", 0.5013, 0.0044, 0.001], ["Si", 0.6712, 0.3371, 0.0012], ["Si", 0.8344, 0.6714, 0.9998], ["Si", 0.8343, 0.1692, 0.0008], ["C", 0.1702, 0.6692, 0.0127], ["C", 0.3337, 0.0026, 0.0127], ["C", 0.1692, 0.1693, 0.013], ["C", 0.3369, 0.5026, 0.0131], ["C", 0.5016, 0.8366, 0.0131], ["C", 0.5021, 0.3361, 0.013], ["C", 0.6678, 0.67, 0.013], ["C", 0.8355, 0.0027, 0.0135], ["C", 0.6682, 0.1689, 0.014], ["C", 0.8367, 0.5052, 0.0133], ["C", 0.0035, 0.8366, 0.0121], ["C", 0.0042, 0.337, 0.012], ["Si", 0.1672, 0.667, 0.0528], ["Si", 0.3329, 0.0003, 0.0529], ["Si", 0.1671, 0.1671, 0.0529], ["Si", 0.3337, 0.5002, 0.053], ["Si", 0.5001, 0.8338, 0.0531], ["Si", 0.5, 0.3338, 0.053], ["Si", 0.6667, 0.6671, 0.0531], ["Si", 0.8338, 0.0004, 0.0533], ["Si", 0.6668, 0.1669, 0.0536], ["Si", 0.8341, 0.5012, 0.0531], ["Si", 0.0009, 0.8339, 0.0527], ["Si", 0.0012, 0.3342, 0.0526], ["C", 0.1667, 0.5, 0.0664], ["C", 0.3333, 0.8333, 0.0664], ["C", 0.1667, 1.0, 0.0664], ["C", 0.3333, 0.3333, 0.0664], ["C", 0.5, 0.6667, 0.0664], ["C", 0.5, 0.1667, 0.0664], ["C", 0.6667, 0.5, 0.0664], ["C", 0.8333, 0.8333, 0.0664], ["C", 0.6667, 1.0, 0.0664], ["C", 0.8333, 0.3333, 0.0664], ["C", 0.0, 0.6667, 0.0664], ["C", 0.0, 0.1667, 0.0664], ["Si", 0.1667, 0.5, 0.1064], ["Si", 0.3333, 0.8333, 0.1064], ["Si", 0.1667, 1.0, 0.1064], ["Si", 0.3333, 0.3333, 0.1064], ["Si", 0.5, 0.6667, 0.1064], ["Si", 0.5, 0.1667, 0.1064], ["Si", 0.6667, 0.5, 0.1064], ["Si", 0.8333, 0.8333, 0.1064], ["Si", 0.6667, 1.0, 0.1064], ["Si", 0.8333, 0.3333, 0.1064], ["Si", 0.0, 0.6667, 0.1064], ["Si", 0.0, 0.1667, 0.1064], ["C", 0.1667, 0.6667, 0.1197], ["C", 0.3333, 0.0, 0.1197], ["C", 0.1667, 0.1667, 0.1197], ["C", 0.3333, 0.5, 0.1197], ["C", 0.5, 0.8333, 0.1197], ["C", 0.5, 0.3333, 0.1197], ["C", 0.6667, 0.6667, 0.1197], ["C", 0.8333, 0.0, 0.1197], ["C", 0.6667, 0.1667, 0.1197], ["C", 0.8333, 0.5, 0.1197], ["C", 0.0, 0.8333, 0.1197], ["C", 0.0, 0.3333, 0.1197], ["Si", 0.1667, 0.6667, 0.1596], ["Si", 0.3333, 0.0, 0.1596], ["Si", 0.1667, 0.1667, 0.1596], ["Si", 0.3333, 0.5, 0.1596], ["Si", 0.5, 0.8333, 0.1596], ["Si", 0.5, 0.3333, 0.1596], ["Si", 0.6667, 0.6667, 0.1596], ["Si", 0.8333, 0.0, 0.1596], ["Si", 0.6667, 0.1667, 0.1596], ["Si", 0.8333, 0.5, 0.1596], ["Si", 0.0, 0.8333, 0.1596], ["Si", 0.0, 0.3333, 0.1596], ["C", 1.0, 0.5, 0.1728], ["C", 0.1667, 0.8333, 0.1728], ["C", 0.0, 0.0, 0.1728], ["C", 0.1667, 0.3333, 0.1728], ["C", 0.3333, 0.6667, 0.1728], ["C", 0.3333, 0.1667, 0.1728], ["C", 0.5, 0.5, 0.1728], ["C", 0.6667, 0.8333, 0.1728], ["C", 0.5, 1.0, 0.1728], ["C", 0.6667, 0.3333, 0.1728], ["C", 0.8333, 0.6667, 0.1728], ["C", 0.8333, 0.1667, 0.1728], ["Si", 1.0, 0.5, 0.2128], ["Si", 0.1667, 0.8333, 0.2128], ["Si", 0.0, 0.0, 0.2128], ["Si", 0.1667, 0.3333, 0.2128], ["Si", 0.3333, 0.6667, 0.2128], ["Si", 0.3333, 0.1667, 0.2128], ["Si", 0.5, 0.5, 0.2128], ["Si", 0.6667, 0.8333, 0.2128], ["Si", 0.5, 1.0, 0.2128], ["Si", 0.6667, 0.3333, 0.2128], ["Si", 0.8333, 0.6667, 0.2128], ["Si", 0.8333, 0.1667, 0.2128], ["C", 0.1667, 0.6667, 0.2261], ["C", 0.3333, 0.0, 0.2261], ["C", 0.1667, 0.1667, 0.2261], ["C", 0.3333, 0.5, 0.2261], ["C", 0.5, 0.8333, 0.2261], ["C", 0.5, 0.3333, 0.2261], ["C", 0.6667, 0.6667, 0.2261], ["C", 0.8333, 0.0, 0.2261], ["C", 0.6667, 0.1667, 0.2261], ["C", 0.8333, 0.5, 0.2261], ["C", 0.0, 0.8333, 0.2261], ["C", 0.0, 0.3333, 0.2261], ["H", 0.1667, 0.6667, 0.2488], ["H", 0.3333, 0.0, 0.2488], ["H", 0.1667, 0.1667, 0.2488], ["H", 0.3333, 0.5, 0.2488], ["H", 0.5, 0.8333, 0.2488], ["H", 0.5, 0.3333, 0.2488], ["H", 0.6667, 0.6667, 0.2488], ["H", 0.8333, 0.0, 0.2488], ["H", 0.6667, 0.1667, 0.2488], ["H", 0.8333, 0.5, 0.2488], ["H", 0.0, 0.8333, 0.2488], ["H", 0.0, 0.3333, 0.2488], ["O", 0.2896, 0.9144, 0.8731], ["Zn", 0.926, 0.2146, 0.7885], ["O", 0.9871, 0.8123, 0.9135], ["Zn", 0.4928, 0.1813, 0.6328], ["O", 0.5201, 0.2322, 0.7256], ["Zn", 0.0328, 0.4302, 0.8518], ["O", 0.1653, 0.6859, 0.6701], ["Zn", 0.6543, 0.4999, 0.6408], ["O", 0.495, 0.7455, 0.8587], ["Zn", 0.5091, 0.1824, 0.9448], ["O", 0.9388, 0.1282, 0.7186], ["Sc", 0.1883, 0.0562, 0.7952], ["Zn", 0.3126, 0.5328, 0.7621], ["O", 0.3281, 0.1672, 0.6125], ["Zn", 0.3269, 0.3355, 0.6626], ["Zn", 0.4396, 0.6404, 0.8199], ["Sc", 0.8641, 0.1761, 0.8885], ["O", 0.8306, 0.8548, 0.7512], ["O", 0.1755, 0.8277, 0.9636], ["Zn", 0.9915, 0.5096, 0.6819], ["O", 0.8268, 0.5074, 0.9181], ["O", 0.3414, 0.1766, 0.9643], ["Zn", 0.6564, 0.8369, 0.6848], ["O", 0.8334, 0.6758, 0.6135], ["Zn", 0.752, 0.9905, 0.7419], ["Zn", 0.7147, 0.3938, 0.7262], ["O", 0.9877, 0.3423, 0.6614], ["Zn", 0.776, 0.7269, 0.8418], ["Zn", 0.0095, 0.1841, 0.9473], ["O", 0.0583, 0.2516, 0.8618], ["O", 0.8147, 0.9975, 0.9165], ["O", 0.5739, 0.3062, 0.7899], ["Zn", 0.9886, 0.0243, 0.6903], ["O", 0.0391, 0.6291, 0.7612], ["O", 0.5986, 0.8232, 0.7224], ["Zn", 0.8633, 0.8848, 0.7912], ["Zn", 0.3361, 0.8267, 0.9452], ["O", 0.8277, 0.1637, 0.6143], ["Zn", 0.7183, 0.2501, 0.8343], ["O", 0.1716, 0.5785, 0.875], ["Zn", 0.6267, 0.9167, 0.8312], ["O", 0.9995, 0.0132, 0.965], ["Zn", 0.5049, 0.5471, 0.8777], ["O", 0.8369, 0.329, 0.8687], ["O", 0.0396, 0.8623, 0.7833], ["O", 0.6845, 0.7833, 0.8134], ["O", 0.1629, 0.8369, 0.6153], ["Zn", 0.3388, 0.6691, 0.6912], ["Zn", 0.4962, 0.347, 0.8233], ["Sc", 0.2651, 0.7793, 0.7631], ["Zn", 0.4867, 0.6567, 0.6383], ["Zn", 0.0987, 0.2097, 0.7445], ["Zn", 0.8115, 0.6614, 0.6882], ["O", 0.478, 0.5185, 0.756], ["Sc", 0.6601, 0.0092, 0.9387], ["O", 0.0, 0.3104, 0.9192], ["Zn", 0.9688, 0.0572, 0.8437], ["O", 0.3462, 0.6691, 0.9649], ["Zn", 0.1827, 0.028, 0.6385], ["O", 0.1895, 0.335, 0.9643], ["O", 0.7749, 0.0071, 0.8603], ["O", 0.002, 0.0917, 0.802], ["Zn", 0.5084, 0.1718, 0.6858], ["O", 0.3253, 0.5139, 0.6651], ["O", 0.4761, 0.8399, 0.9168], ["O", 0.6967, 0.56, 0.8655], ["O", 0.158, 0.329, 0.6139], ["Zn", 0.3511, 0.3365, 0.9377], ["Zn", 0.0611, 0.4839, 0.735], ["O", 0.9876, 0.8459, 0.6984], ["O", 0.6701, 0.8455, 0.9652], ["O", 0.4863, 0.8182, 0.663], ["Zn", 0.6687, 0.4952, 0.9443], ["O", 0.418, 0.4648, 0.8373], ["O", 0.8261, 0.9971, 0.6636], ["O", 0.5014, 0.0104, 0.9657], ["Zn", 0.2567, 0.2965, 0.8569], ["O", 0.9683, 0.878, 0.8512], ["Zn", 0.8489, 0.2054, 0.6914], ["O", 0.1435, 0.1517, 0.6641], ["Zn", 0.8173, 0.8392, 0.6347], ["O", 0.3232, 0.6688, 0.6145], ["Zn", 0.6411, 0.6819, 0.7406], ["O", 0.672, 0.3398, 0.6138], ["Zn", 0.8633, 0.8647, 0.939], ["Zn", 0.471, 0.3426, 0.761], ["Zn", 0.8126, 0.6656, 0.8968], ["Sc", 0.6747, 0.3494, 0.8899], ["Zn", 0.5668, 0.1135, 0.7849], ["Zn", 0.3362, 0.841, 0.6408], ["Zn", 0.3436, 0.7688, 0.8782], ["O", 0.5217, 0.3287, 0.9186], ["Zn", 0.1689, 0.4878, 0.6379], ["Zn", 0.8227, 0.3277, 0.6378], ["O", 0.9199, 0.3631, 0.8153], ["O", 0.7392, 0.1128, 0.7702], ["Zn", 0.1784, 0.8579, 0.6898], ["O", 0.3308, 0.6747, 0.791], ["O", 0.2827, 0.1527, 0.8323], ["O", 0.6342, 0.6809, 0.9111], ["O", 0.6887, 0.1807, 0.9148], ["Zn", 0.51, 0.6779, 0.9426], ["O", 0.8299, 0.6783, 0.9648], ["O", 0.565, 0.0532, 0.8249], ["Zn", 0.1006, 0.8768, 0.8783], ["O", 0.7732, 0.595, 0.7279], ["Zn", 0.9964, 0.6641, 0.6333], ["O", 0.3275, 0.0034, 0.6648], ["O", 0.0006, 0.5006, 0.6137], ["O", 0.4981, 0.0086, 0.6146], ["O", 0.2652, 0.6337, 0.7299], ["O", 0.3271, 0.4032, 0.8987], ["Zn", 0.6543, 0.8496, 0.8886], ["Zn", 0.9962, 0.6763, 0.9427], ["O", 0.5054, 0.5065, 0.9644], ["O", 0.5015, 0.324, 0.6621], ["Zn", 0.6562, 0.0062, 0.6411], ["Zn", 0.3423, 0.0714, 0.7408], ["O", 0.6788, 0.3366, 0.9668], ["O", 0.5603, 0.268, 0.8541], ["O", 0.5079, 0.511, 0.6146], ["O", 0.8843, 0.3862, 0.7144], ["Zn", 0.4061, 0.067, 0.8481], ["O", 0.0002, 0.5144, 0.9646], ["O", 0.9974, 0.996, 0.6146], ["O", 0.683, 0.6886, 0.6629], ["O", 0.848, 0.5401, 0.6613], ["Zn", 0.8582, 0.3545, 0.9403], ["Sc", 0.9739, 0.7816, 0.7432], ["Zn", 0.1744, 0.4453, 0.9012], ["O", 0.2044, 0.8756, 0.7306], ["Zn", 0.9823, 0.5043, 0.7898], ["O", 0.2513, 0.1817, 0.7584], ["O", 0.677, 0.1692, 0.6678], ["O", 0.097, 0.3708, 0.764], ["Zn", 0.0001, 0.1742, 0.6385], ["O", 0.6557, 0.8382, 0.6137], ["O", 0.8263, 0.1662, 0.9661], ["O", 0.3553, 0.9892, 0.7783]]}, "structure_after_r2scan": {"lattice_angstrom": [[9.228, 5.328, 0.0], [-9.228, 5.328, 0.0], [0.0, 0.0, 47.324]], "sites_fractional": [["Si", 0.9989, 0.4972, 0.5788], ["Si", 0.1643, 0.8322, 0.5797], ["Si", 0.9977, 0.9974, 0.5792], ["Si", 0.1646, 0.3308, 0.5795], ["Si", 0.3295, 0.6648, 0.5797], ["Si", 0.33, 0.1659, 0.5784], ["Si", 0.4989, 0.4997, 0.58], ["Si", 0.6622, 0.8322, 0.579], ["Si", 0.4975, 0.9991, 0.5793], ["Si", 0.667, 0.3338, 0.5785], ["Si", 0.8308, 0.6666, 0.5785], ["Si", 0.8311, 0.1638, 0.5792], ["C", 0.1645, 0.6661, 0.5662], ["C", 0.3309, 0.9982, 0.5662], ["C", 0.1635, 0.1646, 0.5658], ["C", 0.3317, 0.4991, 0.5666], ["C", 0.4962, 0.8322, 0.5662], ["C", 0.4991, 0.3331, 0.5662], ["C", 0.6644, 0.6664, 0.5659], ["C", 0.8313, 0.9979, 0.5661], ["C", 0.665, 0.1654, 0.5661], ["C", 0.833, 0.5001, 0.5659], ["C", 0.9991, 0.8324, 0.5659], ["C", 0.9979, 0.3309, 0.5659], ["Si", 0.1664, 0.6667, 0.5261], ["Si", 0.3327, 0.9992, 0.5261], ["Si", 0.1658, 0.1662, 0.526], ["Si", 0.3331, 0.4999, 0.5264], ["Si", 0.4991, 0.833, 0.5261], ["Si", 0.4999, 0.3335, 0.5261], ["Si", 0.6661, 0.6666, 0.526], ["Si", 0.8332, 0.9996, 0.5261], ["Si", 0.6663, 0.1663, 0.526], ["Si", 0.8333, 0.5, 0.5259], ["Si", 0.0001, 0.8333, 0.526], ["Si", 0.9996, 0.3328, 0.526], ["C", 0.1667, 0.5, 0.5127], ["C", 0.3333, 0.8333, 0.5127], ["C", 0.1667, 1.0, 0.5127], ["C", 0.3333, 0.3333, 0.5127], ["C", 0.5, 0.6667, 0.5127], ["C", 0.5, 0.1667, 0.5127], ["C", 0.6667, 0.5, 0.5127], ["C", 0.8333, 0.8333, 0.5127], ["C", 0.6667, 1.0, 0.5127], ["C", 0.8333, 0.3333, 0.5127], ["C", 0.0, 0.6667, 0.5127], ["C", 0.0, 0.1667, 0.5127], ["Si", 0.1667, 0.5, 0.4727], ["Si", 0.3333, 0.8333, 0.4727], ["Si", 0.1667, 1.0, 0.4727], ["Si", 0.3333, 0.3333, 0.4727], ["Si", 0.5, 0.6667, 0.4727], ["Si", 0.5, 0.1667, 0.4727], ["Si", 0.6667, 0.5, 0.4727], ["Si", 0.8333, 0.8333, 0.4727], ["Si", 0.6667, 1.0, 0.4727], ["Si", 0.8333, 0.3333, 0.4727], ["Si", 0.0, 0.6667, 0.4727], ["Si", 0.0, 0.1667, 0.4727], ["C", 0.1667, 0.6667, 0.4593], ["C", 0.3333, 0.0, 0.4593], ["C", 0.1667, 0.1667, 0.4593], ["C", 0.3333, 0.5, 0.4593], ["C", 0.5, 0.8333, 0.4593], ["C", 0.5, 0.3333, 0.4593], ["C", 0.6667, 0.6667, 0.4593], ["C", 0.8333, 0.0, 0.4593], ["C", 0.6667, 0.1667, 0.4593], ["C", 0.8333, 0.5, 0.4593], ["C", 0.0, 0.8333, 0.4593], ["C", 0.0, 0.3333, 0.4593], ["Si", 0.1667, 0.6667, 0.4195], ["Si", 0.3333, 0.0, 0.4195], ["Si", 0.1667, 0.1667, 0.4195], ["Si", 0.3333, 0.5, 0.4195], ["Si", 0.5, 0.8333, 0.4195], ["Si", 0.5, 0.3333, 0.4195], ["Si", 0.6667, 0.6667, 0.4195], ["Si", 0.8333, 0.0, 0.4195], ["Si", 0.6667, 0.1667, 0.4195], ["Si", 0.8333, 0.5, 0.4195], ["Si", 0.0, 0.8333, 0.4195], ["Si", 0.0, 0.3333, 0.4195], ["C", 1.0, 0.5, 0.4063], ["C", 0.1667, 0.8333, 0.4063], ["C", 0.0, 0.0, 0.4063], ["C", 0.1667, 0.3333, 0.4063], ["C", 0.3333, 0.6667, 0.4063], ["C", 0.3333, 0.1667, 0.4063], ["C", 0.5, 0.5, 0.4063], ["C", 0.6667, 0.8333, 0.4063], ["C", 0.5, 1.0, 0.4063], ["C", 0.6667, 0.3333, 0.4063], ["C", 0.8333, 0.6667, 0.4063], ["C", 0.8333, 0.1667, 0.4063], ["Si", 1.0, 0.5, 0.3663], ["Si", 0.1667, 0.8333, 0.3663], ["Si", 0.0, 0.0, 0.3663], ["Si", 0.1667, 0.3333, 0.3663], ["Si", 0.3333, 0.6667, 0.3663], ["Si", 0.3333, 0.1667, 0.3663], ["Si", 0.5, 0.5, 0.3663], ["Si", 0.6667, 0.8333, 0.3663], ["Si", 0.5, 1.0, 0.3663], ["Si", 0.6667, 0.3333, 0.3663], ["Si", 0.8333, 0.6667, 0.3663], ["Si", 0.8333, 0.1667, 0.3663], ["C", 0.1667, 0.6667, 0.3529], ["C", 0.3333, 0.0, 0.3529], ["C", 0.1667, 0.1667, 0.3529], ["C", 0.3333, 0.5, 0.3529], ["C", 0.5, 0.8333, 0.3529], ["C", 0.5, 0.3333, 0.3529], ["C", 0.6667, 0.6667, 0.3529], ["C", 0.8333, 0.0, 0.3529], ["C", 0.6667, 0.1667, 0.3529], ["C", 0.8333, 0.5, 0.3529], ["C", 0.0, 0.8333, 0.3529], ["C", 0.0, 0.3333, 0.3529], ["H", 0.1667, 0.6667, 0.3303], ["H", 0.3333, 0.0, 0.3303], ["H", 0.1667, 0.1667, 0.3303], ["H", 0.3333, 0.5, 0.3303], ["H", 0.5, 0.8333, 0.3303], ["H", 0.5, 0.3333, 0.3303], ["H", 0.6667, 0.6667, 0.3303], ["H", 0.8333, 0.0, 0.3303], ["H", 0.6667, 0.1667, 0.3303], ["H", 0.8333, 0.5, 0.3303], ["H", 0.0, 0.8333, 0.3303], ["H", 0.0, 0.3333, 0.3303], ["Si", 0.0025, 0.5022, 0.9992], ["Si", 0.169, 0.8323, 0.9989], ["Si", 0.0025, 0.0028, 0.9997], ["Si", 0.1728, 0.3349, 0.9994], ["Si", 0.3353, 0.6646, 0.0], ["Si", 0.3348, 0.167, 0.9991], ["Si", 0.5013, 0.4997, 0.9999], ["Si", 0.6677, 0.8347, 0.0003], ["Si", 0.5003, 0.0013, 0.001], ["Si", 0.6704, 0.3346, 0.0011], ["Si", 0.8331, 0.6687, 0.9998], ["Si", 0.8328, 0.1662, 0.0007], ["C", 0.1691, 0.6669, 0.0129], ["C", 0.3331, 0.0, 0.0127], ["C", 0.1692, 0.1672, 0.013], ["C", 0.3361, 0.5002, 0.0134], ["C", 0.5008, 0.8343, 0.0132], ["C", 0.5017, 0.3336, 0.013], ["C", 0.6668, 0.6674, 0.013], ["C", 0.8346, 0.0003, 0.0134], ["C", 0.6673, 0.1667, 0.0138], ["C", 0.8358, 0.5029, 0.0132], ["C", 0.0023, 0.8345, 0.012], ["C", 0.0025, 0.3341, 0.0122], ["Si", 0.167, 0.6666, 0.0529], ["Si", 0.3328, 0.9998, 0.0529], ["Si", 0.1671, 0.1666, 0.0529], ["Si", 0.3337, 0.4998, 0.0531], ["Si", 0.5, 0.8335, 0.0532], ["Si", 0.4999, 0.3334, 0.053], ["Si", 0.6665, 0.6665, 0.0531], ["Si", 0.8335, 1.0, 0.0532], ["Si", 0.6666, 0.1665, 0.0535], ["Si", 0.8339, 0.5008, 0.0531], ["Si", 0.0006, 0.8335, 0.0527], ["Si", 0.0007, 0.3336, 0.0527], ["C", 0.1667, 0.5, 0.0664], ["C", 0.3333, 0.8333, 0.0664], ["C", 0.1667, 1.0, 0.0664], ["C", 0.3333, 0.3333, 0.0664], ["C", 0.5, 0.6667, 0.0664], ["C", 0.5, 0.1667, 0.0664], ["C", 0.6667, 0.5, 0.0664], ["C", 0.8333, 0.8333, 0.0664], ["C", 0.6667, 1.0, 0.0664], ["C", 0.8333, 0.3333, 0.0664], ["C", 0.0, 0.6667, 0.0664], ["C", 0.0, 0.1667, 0.0664], ["Si", 0.1667, 0.5, 0.1064], ["Si", 0.3333, 0.8333, 0.1064], ["Si", 0.1667, 1.0, 0.1064], ["Si", 0.3333, 0.3333, 0.1064], ["Si", 0.5, 0.6667, 0.1064], ["Si", 0.5, 0.1667, 0.1064], ["Si", 0.6667, 0.5, 0.1064], ["Si", 0.8333, 0.8333, 0.1064], ["Si", 0.6667, 1.0, 0.1064], ["Si", 0.8333, 0.3333, 0.1064], ["Si", 0.0, 0.6667, 0.1064], ["Si", 0.0, 0.1667, 0.1064], ["C", 0.1667, 0.6667, 0.1197], ["C", 0.3333, 0.0, 0.1197], ["C", 0.1667, 0.1667, 0.1197], ["C", 0.3333, 0.5, 0.1197], ["C", 0.5, 0.8333, 0.1197], ["C", 0.5, 0.3333, 0.1197], ["C", 0.6667, 0.6667, 0.1197], ["C", 0.8333, 0.0, 0.1197], ["C", 0.6667, 0.1667, 0.1197], ["C", 0.8333, 0.5, 0.1197], ["C", 0.0, 0.8333, 0.1197], ["C", 0.0, 0.3333, 0.1197], ["Si", 0.1667, 0.6667, 0.1596], ["Si", 0.3333, 0.0, 0.1596], ["Si", 0.1667, 0.1667, 0.1596], ["Si", 0.3333, 0.5, 0.1596], ["Si", 0.5, 0.8333, 0.1596], ["Si", 0.5, 0.3333, 0.1596], ["Si", 0.6667, 0.6667, 0.1596], ["Si", 0.8333, 0.0, 0.1596], ["Si", 0.6667, 0.1667, 0.1596], ["Si", 0.8333, 0.5, 0.1596], ["Si", 0.0, 0.8333, 0.1596], ["Si", 0.0, 0.3333, 0.1596], ["C", 1.0, 0.5, 0.1728], ["C", 0.1667, 0.8333, 0.1728], ["C", 0.0, 0.0, 0.1728], ["C", 0.1667, 0.3333, 0.1728], ["C", 0.3333, 0.6667, 0.1728], ["C", 0.3333, 0.1667, 0.1728], ["C", 0.5, 0.5, 0.1728], ["C", 0.6667, 0.8333, 0.1728], ["C", 0.5, 1.0, 0.1728], ["C", 0.6667, 0.3333, 0.1728], ["C", 0.8333, 0.6667, 0.1728], ["C", 0.8333, 0.1667, 0.1728], ["Si", 1.0, 0.5, 0.2128], ["Si", 0.1667, 0.8333, 0.2128], ["Si", 0.0, 0.0, 0.2128], ["Si", 0.1667, 0.3333, 0.2128], ["Si", 0.3333, 0.6667, 0.2128], ["Si", 0.3333, 0.1667, 0.2128], ["Si", 0.5, 0.5, 0.2128], ["Si", 0.6667, 0.8333, 0.2128], ["Si", 0.5, 1.0, 0.2128], ["Si", 0.6667, 0.3333, 0.2128], ["Si", 0.8333, 0.6667, 0.2128], ["Si", 0.8333, 0.1667, 0.2128], ["C", 0.1667, 0.6667, 0.2261], ["C", 0.3333, 0.0, 0.2261], ["C", 0.1667, 0.1667, 0.2261], ["C", 0.3333, 0.5, 0.2261], ["C", 0.5, 0.8333, 0.2261], ["C", 0.5, 0.3333, 0.2261], ["C", 0.6667, 0.6667, 0.2261], ["C", 0.8333, 0.0, 0.2261], ["C", 0.6667, 0.1667, 0.2261], ["C", 0.8333, 0.5, 0.2261], ["C", 0.0, 0.8333, 0.2261], ["C", 0.0, 0.3333, 0.2261], ["H", 0.1667, 0.6667, 0.2488], ["H", 0.3333, 0.0, 0.2488], ["H", 0.1667, 0.1667, 0.2488], ["H", 0.3333, 0.5, 0.2488], ["H", 0.5, 0.8333, 0.2488], ["H", 0.5, 0.3333, 0.2488], ["H", 0.6667, 0.6667, 0.2488], ["H", 0.8333, 0.0, 0.2488], ["H", 0.6667, 0.1667, 0.2488], ["H", 0.8333, 0.5, 0.2488], ["H", 0.0, 0.8333, 0.2488], ["H", 0.0, 0.3333, 0.2488], ["O", 0.2779, 0.8895, 0.874], ["Zn", 0.913, 0.1783, 0.7884], ["O", 0.9841, 0.8031, 0.9142], ["Zn", 0.4944, 0.1771, 0.6317], ["O", 0.5136, 0.2081, 0.7253], ["Zn", 0.0219, 0.3869, 0.8488], ["O", 0.1649, 0.6673, 0.6712], ["Zn", 0.651, 0.4902, 0.6398], ["O", 0.4849, 0.7371, 0.8572], ["Zn", 0.5118, 0.1798, 0.9441], ["O", 0.9316, 0.1023, 0.7185], ["Sc", 0.1896, 0.0326, 0.7944], ["Zn", 0.3067, 0.5095, 0.7638], ["O", 0.3272, 0.1628, 0.6128], ["Zn", 0.3245, 0.3237, 0.662], ["Zn", 0.3454, 0.5743, 0.8336], ["Sc", 0.8546, 0.1497, 0.8885], ["O", 0.8252, 0.8255, 0.7515], ["O", 0.1724, 0.8241, 0.9638], ["Zn", 0.9873, 0.4923, 0.6814], ["O", 0.8325, 0.4991, 0.9177], ["O", 0.3434, 0.1704, 0.9644], ["Zn", 0.6537, 0.8254, 0.6841], ["O", 0.8316, 0.6699, 0.6134], ["Zn", 0.7473, 0.9611, 0.7418], ["Zn", 0.7103, 0.3676, 0.7248], ["O", 0.9864, 0.3282, 0.6608], ["Zn", 0.7454, 0.6823, 0.8412], ["Zn", 0.0096, 0.1831, 0.9481], ["O", 0.0463, 0.2125, 0.8628], ["O", 0.802, 0.9746, 0.9162], ["O", 0.5469, 0.271, 0.7905], ["Zn", 0.9863, 0.0048, 0.6895], ["O", 0.0253, 0.5965, 0.7615], ["O", 0.5929, 0.796, 0.7218], ["Zn", 0.8696, 0.8578, 0.7913], ["Zn", 0.3323, 0.8195, 0.9463], ["O", 0.8269, 0.1576, 0.6141], ["Zn", 0.7138, 0.2234, 0.8339], ["O", 0.1931, 0.5417, 0.8659], ["Zn", 0.6165, 0.8842, 0.8289], ["O", 0.0004, 0.0118, 0.965], ["Zn", 0.4973, 0.4783, 0.8842], ["O", 0.8357, 0.3073, 0.8679], ["O", 0.0446, 0.8379, 0.7824], ["O", 0.6956, 0.769, 0.8128], ["O", 0.1604, 0.8308, 0.6155], ["Zn", 0.3373, 0.6544, 0.6926], ["Zn", 0.4816, 0.3161, 0.8248], ["Sc", 0.2414, 0.7517, 0.763], ["Zn", 0.4824, 0.6469, 0.6383], ["Zn", 0.0913, 0.1828, 0.7439], ["Zn", 0.8029, 0.6424, 0.6876], ["O", 0.4677, 0.4935, 0.7551], ["Sc", 0.6552, 0.9965, 0.9391], ["O", 0.9935, 0.2966, 0.9181], ["Zn", 0.9465, 0.0165, 0.8433], ["O", 0.3442, 0.6637, 0.9655], ["Zn", 0.1819, 0.0173, 0.6378], ["O", 0.1865, 0.3333, 0.965], ["O", 0.7602, 0.9831, 0.86], ["O", 0.002, 0.0666, 0.8023], ["Zn", 0.5023, 0.1537, 0.6846], ["O", 0.3235, 0.5022, 0.6656], ["O", 0.4661, 0.8221, 0.9171], ["O", 0.694, 0.5295, 0.8669], ["O", 0.1595, 0.325, 0.6139], ["Zn", 0.3417, 0.323, 0.9405], ["Zn", 0.0517, 0.4611, 0.7354], ["O", 0.9809, 0.8246, 0.6982], ["O", 0.6668, 0.8377, 0.9653], ["O", 0.4827, 0.8066, 0.6635], ["Zn", 0.6694, 0.4911, 0.944], ["O", 0.4013, 0.4263, 0.8425], ["O", 0.8232, 0.9872, 0.6638], ["O", 0.4995, 0.0044, 0.9655], ["Zn", 0.241, 0.2469, 0.8588], ["O", 0.9398, 0.8369, 0.854], ["Zn", 0.8484, 0.1842, 0.6898], ["O", 0.1415, 0.1381, 0.6641], ["Zn", 0.8153, 0.8306, 0.6341], ["O", 0.3226, 0.6642, 0.6147], ["Zn", 0.6345, 0.655, 0.7402], ["O", 0.6724, 0.3362, 0.6136], ["Zn", 0.8674, 0.86, 0.9398], ["Zn", 0.4626, 0.3183, 0.76], ["Zn", 0.8125, 0.6575, 0.8965], ["Sc", 0.6824, 0.3366, 0.8893], ["Zn", 0.5595, 0.0883, 0.7845], ["Zn", 0.336, 0.8325, 0.6407], ["Zn", 0.3426, 0.7551, 0.8797], ["O", 0.5293, 0.3302, 0.9172], ["Zn", 0.169, 0.4818, 0.6379], ["Zn", 0.8219, 0.3188, 0.6372], ["O", 0.9114, 0.3277, 0.8135], ["O", 0.7271, 0.0784, 0.7701], ["Zn", 0.1704, 0.8379, 0.6893], ["O", 0.2641, 0.6062, 0.7965], ["O", 0.2718, 0.1134, 0.8334], ["O", 0.6187, 0.6541, 0.91], ["O", 0.6829, 0.1662, 0.9148], ["Zn", 0.5058, 0.6685, 0.943], ["O", 0.8277, 0.6732, 0.9646], ["O", 0.5591, 0.0275, 0.8243], ["Zn", 0.0917, 0.8589, 0.8778], ["O", 0.7634, 0.5674, 0.7267], ["Zn", 0.9919, 0.6553, 0.6325], ["O", 0.3209, 0.987, 0.6652], ["O", 0.0003, 0.4945, 0.6137], ["O", 0.4959, 0.0025, 0.6146], ["O", 0.2627, 0.6148, 0.7321], ["O", 0.3046, 0.3553, 0.901], ["Zn", 0.6433, 0.8216, 0.8874], ["Zn", 0.9947, 0.669, 0.9434], ["O", 0.5035, 0.4999, 0.9645], ["O", 0.5002, 0.3129, 0.6622], ["Zn", 0.6546, 0.9976, 0.6398], ["Zn", 0.336, 0.0447, 0.74], ["O", 0.6781, 0.333, 0.9664], ["O", 0.5564, 0.2413, 0.8548], ["O", 0.5057, 0.5051, 0.6145], ["O", 0.8809, 0.3636, 0.7133], ["Zn", 0.4048, 0.0385, 0.8485], ["O", 0.0005, 0.5085, 0.9647], ["O", 0.9953, 0.9909, 0.6145], ["O", 0.6817, 0.678, 0.6622], ["O", 0.8476, 0.5279, 0.6607], ["Zn", 0.8599, 0.3482, 0.9405], ["Sc", 0.9634, 0.7489, 0.7429], ["Zn", 0.1641, 0.4121, 0.8971], ["O", 0.1939, 0.8484, 0.7303], ["Zn", 0.0482, 0.4873, 0.7921], ["O", 0.2435, 0.1544, 0.7572], ["O", 0.6741, 0.1568, 0.6669], ["O", 0.0899, 0.3435, 0.7635], ["Zn", 0.0028, 0.1665, 0.6375], ["O", 0.6546, 0.8333, 0.6138], ["O", 0.8235, 0.1602, 0.9657], ["O", 0.3489, 0.962, 0.7775]]}, "definitions": "The barrier for holes is the channel's valence edge less the insulator's, and that for electrons is the insulator's conduction edge less the channel's. By our own rule, the glass's valence edge passes over one filled level for every 20 anions, which in oxides usually puts it 0.2 to 0.7 eV under the highest, and with nitrogen can put it further. Its conduction edge passes over up to as many empty levels that are spread over fewer than ten atoms.", "run_times": ["r²SCAN and HSE06 on the channel's crystal (8 atoms): 8 s on 16 vCPUs (Intel Xeon).", "melt, quench and vibrations of the glass with PET-MAD, 6 runs (131 atoms): 2,087 to 3,070 s each on 4 vCPUs (AMD EPYC).", "r²SCAN relaxation of the glass in the DFT code, 6 runs (131 atoms): 145 to 1,230 s each on 16 vCPUs (AMD EPYC, Intel Xeon).", "levels of the glass in the DFT code, once with HSE06 and twice with dielectric-dependent PBE0, 6 runs (131 atoms): 496 to 3,375 s each on 16 vCPUs (AMD EPYC, Intel Xeon).", "melt and quench of the insulator on the channel with PET-MAD, 10 runs (307 atoms): 758 to 4,069 s each on 16 vCPUs (AMD EPYC, Intel Xeon).", "r²SCAN relaxation of the stack in the DFT code, 10 runs (403 atoms): 287 to 671 s each on 16 vCPUs (AMD EPYC, Intel Xeon)."]}